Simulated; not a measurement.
{"formula": "CaPd3As", "space_group": "Imma", "property": "optical response and colour of a metal", "method": {"name": "r²SCAN", "program": "dft", "known_error": "In our tests on 21 metals, its reflectance near 633 nm missed the measured one by 4 percentage points in the median, but by 19 to 28 in copper, TiN and AuAl₂, and in an earlier test by 38 in VN."}, "notes": ["The spectrum is that of independent particles, without local fields or spin–orbit coupling. The free electrons' damping isn't calculated, but taken as 0.1 eV. The transitions between bands are smeared by 0.1 eV, and their lifetimes, which would smooth peaks and dips, are left out.", "A reflectance is a flat surface's at normal incidence, and the colour is that of its mirror reflection in daylight. They and ε are means over polarisations. The film is free-standing and has that mean ε, and the sunlight is AM1.5G. The sphere is far smaller than the wavelength, and a value for a range is a mean over photon energy.", "The lowest plasmon is taken as the first energy at which ε₁ rises through zero with an ε₂ under 2, or under 5 if that zero is sharp."], "structure": {"cell": {"a": 5.463, "b": 8.093, "c": 8.417}, "sites": [["Ca", "4e", 0, 0.25, 0.4947], ["Pd", "4e", 0, 0.25, 0.8384], ["Pd", "8g", 0.25, 0.0411, 0.25], ["As", "4a", 0, 0, 0]], "relaxed_in": "r²SCAN", "starting_structure": "a calculated one from the Alexandria database"}, "values": {"unscreened_plasma_energy_of_free_electrons_eV": 3.68, "least_unscreened_plasma_energy_over_polarisations_eV": 3.58, "polarisation_of_plasmon_and_onset": "none, as they are those of the mean ε", "lowest_plasmon_eV": null, "interband_onset_eV": null, "reflectance_percent": {"450 nm": 52, "550 nm": 53, "633 nm": 56, "650 nm": 57}, "permittivity_at_633_nm": {"ε1": -3.9, "ε2": 18}, "interband_ε2": {"0.5 eV": 33, "0.75 eV": 21, "1 eV": 26, "1.25 eV": 25, "1.5 eV": 27, "2 eV": 17, "3 eV": 10, "5 eV": 5.0}, "plasmonic_quality_−ε1/ε2_at_633_nm": 0.21, "colour_CIELAB": {"L*": 78, "a*": 1, "b*": 1, "C*": 2}, "sunlight_absorbed_by_an_opaque_piece_percent": 44, "daylight_through_a_10_nm_film_percent": 27, "width_of_hyperbolic_range_eV": 0.0, "absorption_of_a_small_sphere_in_water_um2_per_um3": {"400 to 700 nm": 19, "700 to 1350 nm": 5.6}, "mean_interband_ε2_from_800_to_2500_nm": 25}, "ground_state": {"method": "r²SCAN", "program": "dft", "energy_above_hull_meV_per_atom": 80, "magnetic_order": "none"}, "notes_on_the_results": {"notes": ["The free electrons' plasma energy is 3.68 eV (3.6 along a, 3.8 along b and 3.7 along c). The mean ε₁ first rises through zero at 0.82 eV, but with an ε₂ of 23 that is too damped to count as a plasmon. The mean ε has no plasmon up to 24 eV.", "The mean ε₂ of the transitions between bands is already over 1 at 0.3 eV, the lowest energy that is looked at, so no onset is given.", "At 633 nm, by axis, ε is 0.58 + 16i along a, −3.8 + 15i along b and −8.5 + 23i along c. Depending on the polarisation, it reflects 49% along a, 55% along b and 64% along c, a contrast of 14 points by the unrounded values.", "The absorption of a small sphere of it in water has no strong, clear peak between 0.5 and 5 eV, but rises to 77 μm² per μm³ by 5 eV. The sphere's plasmon needs ε₁ near −3.5 and a small ε₂.", "From 5.57 eV to 8 eV, the highest that is looked at, ε₁ is negative for one polarisation and positive for another, and that is the widest of several such stretches. But to count as hyperbolic it has to be larger in size than ε₂ in both, and no such range is 0.05 eV wide. Within that stretch it comes nearest at 7.56 eV, where ε is 0.92 + 3.8i along a, 0.84 + 2.9i along b and −1.6 + 3.7i along c."]}, "run_times": {"this_property": ["r²SCAN single point with independent-particle optics (10 atoms, 320 k-points, 80-point k-mesh for the optics, 175 bands, k·p interpolation between the k-points): 2.0 min on 4 vCPUs (Intel Xeon)."]}}